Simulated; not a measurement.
{"formula": "KPbFeOF6", "space_group": "P2_1/m", "property": "Bader charges", "method": {"name": "r²SCAN+U (U = 2.5 eV on Fe), with Bader's analysis of the density", "program": "our DFT code", "known_error": "In our tests on over 100 crystals, our DFT code's and VASP's mean charges of an element differed by 0.01 e in the median, and by about 0.3 e at most, in perchlorates, where our DFT code's match a calculation with all the electrons."}, "notes": ["A Bader charge is not an oxidation state: in a salt it's usually smaller, and in an alloy it also counts how the atoms share the space.", "Our own script averages the atoms' charges, and gives any maximum of the density on a bond between two like atoms of a non-metal or metalloid to those atoms.", "The values leave out spin–orbit coupling.", "The remaining notes are on the crystal's structure and ground state.", "In our tests on five chlorides and bromides, the gap in r²SCAN with a U was up to 1.5 eV too narrow. We have tested no fluoride, whose gap may be several eV too narrow.", "r²SCAN+U can choose the wrong magnetic order, or give one to a crystal that really has none."], "caution": "The crystal's structure or ground state is in some doubt; see the notes after the results.", "values": {"mean_charges_e": {"K": 0.9, "Pb": 1.65, "Fe": 2.14, "O": -0.01, "F": -0.78}, "mean_basin_volumes_Å3": {"K": 17.8, "Pb": 22.5, "Fe": 7.3, "O": 14.2, "F": 15.0}}, "structure": {"cell": {"a": 10.727, "b": 6.029, "c": 10.748, "beta": 111.66}, "sites": [["K", "2e", 0.1249, 0.25, 0.1243], ["K", "2e", 0.6251, 0.25, 0.6256], ["Pb", "2e", 0.2343, 0.25, 0.5145], ["Pb", "2e", 0.7334, 0.25, 0.0161], ["Fe", "2e", 0.4841, 0.25, 0.2659], ["Fe", "2e", 0.9842, 0.25, 0.7672], ["O", "2e", 0.8417, 0.25, 0.4097], ["O", "2e", 0.909, 0.25, 0.3414], ["F", "2e", 0.0899, 0.25, 0.6613], ["F", "2e", 0.371, 0.25, 0.3779], ["F", "2e", 0.5906, 0.25, 0.161], ["F", "2e", 0.8718, 0.25, 0.8799], ["F", "4f", 0.091, 0.0228, 0.8896], ["F", "4f", 0.1389, 0.5218, 0.3379], ["F", "4f", 0.3623, 0.0219, 0.1593], ["F", "4f", 0.411, 0.5205, 0.6119]], "relaxed_in": "r²SCAN+U (U = 2.5 eV on Fe)", "starting_structure": "a calculated one from the Alexandria database"}, "ground_state": {"method": "r²SCAN+U", "program": "our DFT code", "energy_above_hull_meV_per_atom": 0, "magnetic_order": "antiferromagnetic", "kind_of_order_is_decided_in_this_method": false}, "notes_on_the_results": {"notes": ["The basins leave out 6% of the cell, where the density is under 0.001 electrons per bohr³.", "The remaining notes are on the crystal's structure and ground state.", "The crystal's relaxation began in space group P-1 with 20 atoms in the primitive cell, and didn't keep that symmetry.", "The crystal holds O₂ or O₃ units that are hardly reduced. They gain from oxygen's fitted energy without having reacted, so it looks more stable than it is.", "The magnetic order is undecided, since the lowest states are too close to rank with confidence."]}, "run_times": {"this_property": ["Our DFT code, r²SCAN+U single point with Bader charges (40 atoms, 54 k-points, spin-polarised): 9.3 min on 16 vCPUs (Intel Xeon)."]}}